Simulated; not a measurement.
{"formula": "KTlPdBr6", "space_group": "C2", "property": "band gap", "method": {"name": "HSE06, without phonons or spin–orbit coupling, but for the values that name the coupling", "program": "dft", "known_error": "In our tests on nine compounds of Pd, Pt or Ir without moments, none an oxide, fluoride or chloride, HSE06 missed the measured gap by 0.3 eV on average, either way."}, "notes": ["The change that spin–orbit coupling makes to the gap is from HSE06 made self-consistent with it.", "In our tests on five halides of Tl or Pb, HSE06's gap with the coupling was 0.4 to 1.0 eV narrower than the measured one.", "Coordinates of k are in the reciprocal axes of the conventional cell."], "values": {"band_gap_eV": 2.06, "gap_type": "indirect", "valence_top_at": "zone-boundary point k = (0, 0, 0.5)", "conduction_bottom_at": "Γ", "least_direct_gap_eV": 2.14, "least_direct_gap_at": "Γ", "band_gap_with_spin_orbit_eV": 2.04, "least_direct_gap_with_spin_orbit_eV": 2.13}, "structure": {"cell": {"a": 7.624, "b": 11.047, "c": 7.083, "beta": 100.1}, "sites": [["K", "2a", 0, 0, 0], ["Tl", "2b", 0, 0.645, 0.5], ["Pd", "2b", 0, 0.2812, 0.5], ["Br", "4c", 0.134, 0.4379, 0.7197], ["Br", "4c", 0.1797, 0.7716, 0.7838], ["Br", "4c", 0.1881, 0.1259, 0.6817]], "relaxed_in": "r²SCAN+rVV10", "starting_structure": "a calculated one from the Alexandria database"}, "ground_state": {"method": "r²SCAN+rVV10", "program": "dft", "energy_above_hull_meV_per_atom": 83, "band_gap_eV": 1.12, "band_gap_with_spin_orbit_eV": 1.1, "magnetic_order": "none"}, "run_times": {"this_property": ["HSE06 single point with band energies (9 atoms, 63 k-points, bands at 6 k-points): 54 s on 16 vCPUs (Intel Xeon).", "HSE06 single point (9 atoms, 18 k-points): 16 s on 16 vCPUs (Intel Xeon).", "HSE06+SOC single point (9 atoms, 18 k-points): 71 s on 16 vCPUs (Intel Xeon).", "Together these used 38 vCPU-minutes."]}}